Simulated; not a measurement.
{"formula": "YSnF7", "space_group": "P2_1/c", "property": "lattice thermal conductivity", "of": {"temperature_K": 600}, "method": {"name": "the phonons' Boltzmann equation with three-phonon, four-phonon and isotope scattering, and wave-like tunnelling between branches, on forces from r²SCAN", "program": "The DFT code, phono3py 4.13 and FourPhonon 1.3, with our own scripts for the force constants", "known_error": "In our test of r²SCAN near 300 K on 7 crystals with such strongly damped phonons, it was typically a factor of 1.4 from the measured value, and mostly too low."}, "notes": ["The crystal is taken as perfectly ordered, and any mixing of its elements on one kind of site, as in a solid solution, would usually lower the conductivity, and greatly if their masses differ widely.", "The conductivity is a mean over directions, for the perfect lattice as it is at 0 K, whether or not that survives to this temperature.", "The force constants were fitted to the forces in 70 randomly displaced supercells, with Born charges found by perturbation theory with r²SCAN.", "The strongest bonds set the cubic forces' share, which says little of a loosely held atom.", "The carriers' medians are weighted by the heat that each mode carries, and that of the free path needn't be the product of the other two. These medians follow whichever modes still carry the heat, so more scattering can raise them.", "Branches are counted from the lowest at each wavevector.", "The phonons' mesh has 135 wavevectors, and a listed mode's share of the heat is that of all its equivalent wavevectors together. The modes nearest Γ also stand for the longer waves that the mesh misses, so their shares, and those of the lowest frequencies, depend on the mesh. The four-phonon rates are sampled at random, so the lifetime and share of a mode that is scattered mostly that way can be far off.", "Tunnelling between branches is in the conductivity, and is left out of the shares of the heat and of the medians.", "The grains' walls are taken to scatter every phonon. The values by axis within one grain have the bulk crystal's tunnelling.", "An element's sites are numbered in the order in which the structure lists them.", "Wavevectors q are in the reciprocal axes of the conventional cell.", "The values leave out spin–orbit coupling.", "The remaining notes are on the crystal's structure and ground state.", "The gap of a halide in r²SCAN is typically 25 to 35% too narrow, by our tests."], "caution": "Some of these results are doubtful; see the notes after them.", "values": {"conductivity_W_per_m_K": 1.5, "conductivity_by_axis_W_per_m_K": {"a": 1.5, "b": 1.5, "c": 1.5}, "isotopically_pure_conductivity_W_per_m_K": 1.5, "conductivity_in_100_nm_grains_W_per_m_K": 1.4, "conductivity_by_axis_within_one_100_nm_grain_W_per_m_K": {"a": 1.4, "b": 1.4, "c": 1.4}, "frequency_below_which_heat_is_carried_in_100_nm_grains_cm-1": {"50%": 48, "90%": 226}, "percent_of_heat_by_the_lowest_three_branches_in_100_nm_grains": 70, "lattice_thermal_diffusivity_mm2_per_s": 0.55, "isochoric_heat_capacity_MJ_per_m3_K": 2.71, "heat_carriers": {"median_free_path_nm": 9.0, "median_speed_km_per_s": 2.9, "median_lifetime_ps": 3.2, "percent_of_heat_capacity_that_carries_half_the_heat": 0.49}, "frequency_below_which_heat_is_carried_cm-1": {"50%": 43, "90%": 197}, "percent_of_heat_by_frequency_cm-1": {"0 to 50": 60, "50 to 100": 22, "100 to 150": 5, "150 to 200": 3, "200 to 250": 2, "250 to 300": 2, "300 to 350": 1, "350 to 400": 0, "400 to 450": 1, "over 450": 4}, "percent_of_heat_by_branch": {"1": 37, "2": 25, "3": 12, "4": 2, "5": 1, "6": 1, "7 to 108": 22}, "modes_that_carry_the_most_heat": [{"branch": 1, "at": "q = (1/5, 1/9, −1/3)", "equivalent_wavevectors": 4, "frequency_cm-1": 27, "speed_km_per_s": 3.5, "lifetime_ps": 9.2, "percent_of_heat": 5.8}, {"branch": 1, "at": "q = (1/5, 1/9, 0)", "equivalent_wavevectors": 4, "frequency_cm-1": 30, "speed_km_per_s": 3.6, "lifetime_ps": 6.5, "percent_of_heat": 3.8}, {"branch": 2, "at": "q = (1/5, 1/9, 0)", "equivalent_wavevectors": 4, "frequency_cm-1": 35, "speed_km_per_s": 4.0, "lifetime_ps": 4.9, "percent_of_heat": 3.5}, {"branch": 1, "at": "q = (0, 1/9, 0)", "equivalent_wavevectors": 2, "frequency_cm-1": 17, "speed_km_per_s": 2.6, "lifetime_ps": 24, "percent_of_heat": 3.4}, {"branch": 2, "at": "q = (0, 1/9, 1/3)", "equivalent_wavevectors": 4, "frequency_cm-1": 42, "speed_km_per_s": 3.9, "lifetime_ps": 4.0, "percent_of_heat": 3.1}, {"branch": 1, "at": "q = (0, 1/9, 1/3)", "equivalent_wavevectors": 4, "frequency_cm-1": 29, "speed_km_per_s": 3.0, "lifetime_ps": 6.8, "percent_of_heat": 3.0}, {"branch": 1, "at": "q = (1/5, 0, −1/3)", "equivalent_wavevectors": 2, "frequency_cm-1": 27, "speed_km_per_s": 3.3, "lifetime_ps": 8.3, "percent_of_heat": 2.9}, {"branch": 2, "at": "q = (1/5, 0, 0)", "equivalent_wavevectors": 2, "frequency_cm-1": 21, "speed_km_per_s": 2.4, "lifetime_ps": 17, "percent_of_heat": 2.6}], "heat_capacity_weighted_anharmonic_linewidth_percent_of_frequency": 6.9, "cubic_forces_at_classical_thermal_displacements_percent_of_harmonic": 25, "four_phonon_percent_of_heat_carrying_phonons_scattering": 22, "tunnelling_percent_of_conductivity": 47}, "structure": {"cell": {"a": 8.868, "b": 5.563, "c": 11.966, "beta": 117.62}, "sites": [["Y", "4e", 0.1866, 0.2416, 0.2654], ["Sn", "4e", 0.2719, 0.7433, 0.0431], ["F", "4e", 0.0226, 0.7415, 0.9462], ["F", "4e", 0.0327, 0.5864, 0.7332], ["F", "4e", 0.2558, 0.5448, 0.1741], ["F", "4e", 0.2723, 0.0252, 0.1426], ["F", "4e", 0.2782, 0.055, 0.4553], ["F", "4e", 0.2908, 0.5492, 0.4171], ["F", "4e", 0.479, 0.2268, 0.3605]], "relaxed_in": "r²SCAN", "starting_structure": "a calculated one from the Materials Project"}, "ground_state": {"method": "r²SCAN", "program": "dft", "energy_above_hull_meV_per_atom": 0, "magnetic_order": "none"}, "notes_on_the_results": {"notes": ["The conductivity would be 17% higher without four-phonon scattering, and unchanged in the relaxation-time approximation.", "Our own correction for the longest sound waves, which phono3py's mesh samples poorly, gives 10% of the conductivity.", "Tunnelling isn't calculated again for the mean values without four-phonon scattering, with one isotope of each element and in grains, but is held at 0.71 W/(m K).", "By the fitted force constants, the lowest optical mode at Γ is 60 cm⁻¹, with 83% of its kinetic energy on F (31% on F5 and 19% on F6) and 10% on Y; and the lowest mode of the waves that double the cell, at q = (1/2, 0, 0), is 41 cm⁻¹, moving the atoms mostly along b, with 37% of its kinetic energy on F, 35% on Sn and 28% on Y.", "At 600 K its phonons are strongly damped. Heat then also shifts their frequencies, which is left out, and can change the value by a third or more.", "A separate calculation of its harmonic spectrum, by frozen waves, found no imaginary mode at its own wavevectors."]}, "run_times": {"this_property": ["Drawing of randomly displaced supercells: 4 s on 4 vCPUs (AMD EPYC).", "r²SCAN single point, 74 runs: from 10 s (108 atoms, 2 k-points) to 71 s (180 atoms, 6 k-points) on 16 vCPUs (AMD EPYC), summing to 34 min.", "r²SCAN DFPT permittivity and Born charges with their ground state (36 atoms, 24 k-points, further k-points of its own for the field's response): 40 s on 16 vCPUs (AMD EPYC).", "phono3py and FourPhonon, phonon Boltzmann transport with three-phonon scattering and randomly sampled four-phonon processes, after a fit of force constants to given forces (36 atoms, 135 three-phonon q-points): 14 min on 16 vCPUs (Intel Xeon).", "Together these used 13 vCPU-hours."]}}